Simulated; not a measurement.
{"formula": "Ca3In2Cl8", "space_group": "C2/m", "property": "spin–orbit splittings at the band edges", "method": {"name": "r²SCAN with spin–orbit coupling", "program": "dft", "known_error": "In our tests on 11 semiconductors with no atom heavier than tellurium, r²SCAN's split-off energies were typically 5% under the measured ones (in Carrier and Wei, arXiv:cond-mat/0403409), while its gaps are usually too narrow, and its spin splittings have had only one test against measurement (Sakano et al., arXiv:1205.3005)."}, "notes": ["The bands, and so the gap, were made self-consistent with spin–orbit coupling, with no atom moved.", "The crystal has an inversion, which with time reversal keeps every level twofold, so no band's spins are split.", "Coordinates of k are in the reciprocal axes of the conventional cell.", "The remaining notes are on the crystal's structure and ground state.", "The gap of a halide in r²SCAN+rVV10 is typically 25 to 35% too narrow, by our tests."], "values": {"r²SCAN_gap_without_the_coupling_eV": 4.26, "r²SCAN_gap_with_the_coupling_eV": 4.22, "valence_top_at": "near k = (0.31, 0.01, 0.3)", "conduction_bottom_at": "zone-boundary point k = (1, 0, 0)", "valence_spin_splitting_meV": 0, "valence_spin_splitting_coefficient_α_eV_Å": 0, "conduction_spin_splitting_meV": 0, "conduction_spin_splitting_coefficient_α_eV_Å": 0}, "structure": {"cell": {"a": 15.211, "b": 8.096, "c": 7.003, "beta": 108.58}, "sites": [["Ca", "2a", 0, 0, 0], ["Ca", "4h", 0, 0.2577, 0.5], ["In", "4i", 0.2768, 0, 0.8416], ["Cl", "4i", 0.1, 0, 0.403], ["Cl", "4i", 0.388, 0, 0.5511], ["Cl", "8j", 0.1038, 0.2341, 0.8959]], "relaxed_in": "r²SCAN+rVV10", "starting_structure": "a calculated one from the Alexandria database"}, "ground_state": {"method": "r²SCAN+rVV10", "program": "dft", "energy_above_hull_meV_per_atom": 49, "magnetic_order": "none"}, "notes_on_the_results": {"notes": ["Without the coupling, neither edge is a threefold level that lies clear of the other bands, so no split-off energy is given."]}, "run_times": {"this_property": ["r²SCAN single point (13 atoms, 30 k-points): 8 s on 4 vCPUs (Intel Xeon).", "r²SCAN single point (13 atoms, 120 k-points): 9 s on 16 vCPUs (Intel Xeon).", "r²SCAN single point with band energies, 2 runs (13 atoms, 30 k-points): 15 s (bands at 63 k-points) and 20 s (bands at 77 k-points) on 16 vCPUs (Intel Xeon).", "r²SCAN single point with band energies (13 atoms, 30 k-points, bands at 15 k-points): 17 s on 4 vCPUs (Intel Xeon).", "r²SCAN+SOC single point with band energies (13 atoms, 30 k-points, with a search for the band edges over many further k-points): 32 s on 16 vCPUs (Intel Xeon).", "Together these used 22 vCPU-minutes."]}}